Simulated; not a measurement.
{"series": "Ions by the loss of NH2 from SnMe₃₋ₙ(NH2)ₙ, in the gas", "what_changes": "the number of Me ligands that NH2 replaces, n", "about": "These values are gathered from the members' own records, and the series may have further members that aren't given here. A pair of members is compared in the methods that have both. The methods disagree on it if two put it in opposite orders, each by more than any stated margin, and it's otherwise too close to tell if one is within that margin. Signs are counted likewise. A percentage is null where the mean size is within the margin. Agreement between methods doesn't show that they're right.", "quantities": [{"quantity": "the threshold at 0 K of dissociative attachment, with the electron on what is lost, in eV", "methods_and_checks": ["A threshold is the least energy that an electron has to bring for the parts at rest, with no barrier or resonance calculated, and a negative one means that the step gives out energy. Single points in PySCF, in a triple-zeta basis with diffuse functions (quadruple zeta for CCSD(T)), on ωB97X-D3(BJ) structures, with a shared spin–orbit shift and, unless the value is vertical, zero-point energy. A member may never have been made. Each ion has the lowest form that any start reached. Other isomers weren't searched for, and may lie lower. Thresholds of attachment aren't checked against measurements."], "members": [{"member": "e⁻ + SnMe2(NH2) → SnMe2 + NH2⁻", "ωB97M-V": 1.43, "PBE0-D3(BJ)": 1.58, "r²SCAN-D4": 1.61, "B2GP-PLYP-D3(BJ)": 1.41, "CCSD(T)": 1.36}, {"member": "e⁻ + SnMe(NH2)2 → SnMe(NH2) + NH2⁻", "ωB97M-V": 0.93, "PBE0-D3(BJ)": 1.08, "r²SCAN-D4": 1.1, "B2GP-PLYP-D3(BJ)": 0.9, "CCSD(T)": 0.86}, {"member": "e⁻ + Sn(NH2)3 → Sn(NH2)2 + NH2⁻", "ωB97M-V": 0.55, "PBE0-D3(BJ)": 0.72, "r²SCAN-D4": 0.74, "B2GP-PLYP-D3(BJ)": 0.51, "CCSD(T)": 0.49}], "agreement": {"margin": 0.05, "all methods": {"on_each_member's_sign": {"agree": 3, "disagree": 0}, "on_each_pair's_order": {"agree": 3, "disagree": 0}}, "PBE0-D3(BJ) against ωB97M-V": {"on_each_member's_sign": {"agree": 3, "disagree": 0}, "on_each_pair's_order": {"agree": 3, "disagree": 0}, "mean_difference": 0.157, "mean_absolute_difference_as_percent_of_the_mean_size": 16.2, "mean_absolute_difference_in_changes_between_members_as_percent_of_their_mean_size": 2.3}, "r²SCAN-D4 against ωB97M-V": {"on_each_member's_sign": {"agree": 3, "disagree": 0}, "on_each_pair's_order": {"agree": 3, "disagree": 0}, "mean_difference": 0.18, "mean_absolute_difference_as_percent_of_the_mean_size": 18.6, "mean_absolute_difference_in_changes_between_members_as_percent_of_their_mean_size": 2.3}, "B2GP-PLYP-D3(BJ) against ωB97M-V": {"on_each_member's_sign": {"agree": 3, "disagree": 0}, "on_each_pair's_order": {"agree": 3, "disagree": 0}, "mean_difference": -0.03, "mean_absolute_difference_as_percent_of_the_mean_size": 3.1, "mean_absolute_difference_in_changes_between_members_as_percent_of_their_mean_size": 2.3}, "CCSD(T) against ωB97M-V": {"on_each_member's_sign": {"agree": 3, "disagree": 0}, "on_each_pair's_order": {"agree": 3, "disagree": 0}, "mean_difference": -0.0667, "mean_absolute_difference_as_percent_of_the_mean_size": 6.9, "mean_absolute_difference_in_changes_between_members_as_percent_of_their_mean_size": 1.1}}}, {"quantity": "the threshold at 0 K of dissociative ionisation, in eV", "methods_and_checks": ["A threshold is the least energy that an electron has to bring for the parts at rest, with no barrier or resonance calculated, and a negative one means that the step gives out energy. Single points in PySCF, in a triple-zeta basis with diffuse functions (quadruple zeta for CCSD(T)), on ωB97X-D3(BJ) structures, with a shared spin–orbit shift and, unless the value is vertical, zero-point energy. A member may never have been made. Each ion has the lowest form that any start reached. Other isomers weren't searched for, and may lie lower. The check that follows covers only the members that are marked as within it. On 16 measured thresholds of dissociative ionisation (of halomethanes, three hydrides and three carbonyls), ωB97M-V is off by a mean of 0.25 eV (2.1%), which passes the limit of 3% that was set beforehand, as do its trends."], "members": [{"member": "e⁻ + SnMe2(NH2) → SnMe2⁺ + NH2 + 2 e⁻", "ωB97M-V": 9.76, "PBE0-D3(BJ)": 9.68, "r²SCAN-D4": 9.7, "B2GP-PLYP-D3(BJ)": 9.72, "CCSD(T)": 9.85}, {"member": "e⁻ + SnMe(NH2)2 → SnMe(NH2)⁺ + NH2 + 2 e⁻", "ωB97M-V": 9.61, "PBE0-D3(BJ)": 9.53, "r²SCAN-D4": 9.52, "B2GP-PLYP-D3(BJ)": 9.54, "CCSD(T)": 9.66}, {"member": "e⁻ + Sn(NH2)3 → Sn(NH2)2⁺ + NH2 + 2 e⁻", "ωB97M-V": 9.71, "PBE0-D3(BJ)": 9.62, "r²SCAN-D4": 9.58, "B2GP-PLYP-D3(BJ)": 9.6, "CCSD(T)": 9.74}], "agreement": {"margin": 0.05, "all methods": {"on_each_member's_sign": {"agree": 3, "disagree": 0}, "on_each_pair's_order": {"agree": 2, "disagree": 0, "too_close_to_tell": 1}}, "PBE0-D3(BJ) against ωB97M-V": {"on_each_member's_sign": {"agree": 3, "disagree": 0}, "on_each_pair's_order": {"agree": 2, "disagree": 0, "too_close_to_tell": 1}, "mean_difference": -0.0833, "mean_absolute_difference_as_percent_of_the_mean_size": 0.9, "mean_absolute_difference_in_changes_between_members_as_percent_of_their_mean_size": 6.7}, "r²SCAN-D4 against ωB97M-V": {"on_each_member's_sign": {"agree": 3, "disagree": 0}, "on_each_pair's_order": {"agree": 2, "disagree": 0, "too_close_to_tell": 1}, "mean_difference": -0.0933, "mean_absolute_difference_as_percent_of_the_mean_size": 1.0, "mean_absolute_difference_in_changes_between_members_as_percent_of_their_mean_size": 46.7}, "B2GP-PLYP-D3(BJ) against ωB97M-V": {"on_each_member's_sign": {"agree": 3, "disagree": 0}, "on_each_pair's_order": {"agree": 2, "disagree": 0, "too_close_to_tell": 1}, "mean_difference": -0.0733, "mean_absolute_difference_as_percent_of_the_mean_size": 0.8, "mean_absolute_difference_in_changes_between_members_as_percent_of_their_mean_size": 46.7}, "CCSD(T) against ωB97M-V": {"on_each_member's_sign": {"agree": 3, "disagree": 0}, "on_each_pair's_order": {"agree": 2, "disagree": 0, "too_close_to_tell": 1}, "mean_difference": 0.0567, "mean_absolute_difference_as_percent_of_the_mean_size": 0.6, "mean_absolute_difference_in_changes_between_members_as_percent_of_their_mean_size": 40.0}}}, {"quantity": "the threshold at 0 K of dissociative attachment, with the electron on what remains, in eV", "methods_and_checks": ["A threshold is the least energy that an electron has to bring for the parts at rest, with no barrier or resonance calculated, and a negative one means that the step gives out energy. Single points in PySCF, in a triple-zeta basis with diffuse functions (quadruple zeta for CCSD(T)), on ωB97X-D3(BJ) structures, with a shared spin–orbit shift and, unless the value is vertical, zero-point energy. A member may never have been made. Each ion has the lowest form that any start reached. Other isomers weren't searched for, and may lie lower. Thresholds of attachment aren't checked against measurements."], "members": [{"member": "e⁻ + SnMe2(NH2) → SnMe2⁻ + NH2", "ωB97M-V": 1.39, "PBE0-D3(BJ)": 1.34, "r²SCAN-D4": 1.26, "B2GP-PLYP-D3(BJ)": 1.35, "CCSD(T)": 1.32}, {"member": "e⁻ + SnMe(NH2)2 → SnMe(NH2)⁻ + NH2", "ωB97M-V": 1.28, "PBE0-D3(BJ)": 1.24, "r²SCAN-D4": 1.18, "B2GP-PLYP-D3(BJ)": 1.24, "CCSD(T)": 1.22}, {"member": "e⁻ + Sn(NH2)3 → Sn(NH2)2⁻ + NH2", "ωB97M-V": 1.15, "PBE0-D3(BJ)": 1.12, "r²SCAN-D4": 1.09, "B2GP-PLYP-D3(BJ)": 1.11, "CCSD(T)": 1.1}], "agreement": {"margin": 0.05, "all methods": {"on_each_member's_sign": {"agree": 3, "disagree": 0}, "on_each_pair's_order": {"agree": 3, "disagree": 0}}, "PBE0-D3(BJ) against ωB97M-V": {"on_each_member's_sign": {"agree": 3, "disagree": 0}, "on_each_pair's_order": {"agree": 3, "disagree": 0}, "mean_difference": -0.04, "mean_absolute_difference_as_percent_of_the_mean_size": 3.1, "mean_absolute_difference_in_changes_between_members_as_percent_of_their_mean_size": 8.3}, "r²SCAN-D4 against ωB97M-V": {"on_each_member's_sign": {"agree": 3, "disagree": 0}, "on_each_pair's_order": {"agree": 3, "disagree": 0}, "mean_difference": -0.0967, "mean_absolute_difference_as_percent_of_the_mean_size": 7.6, "mean_absolute_difference_in_changes_between_members_as_percent_of_their_mean_size": 29.2}, "B2GP-PLYP-D3(BJ) against ωB97M-V": {"on_each_member's_sign": {"agree": 3, "disagree": 0}, "on_each_pair's_order": {"agree": 3, "disagree": 0}, "mean_difference": -0.04, "mean_absolute_difference_as_percent_of_the_mean_size": 3.1, "mean_absolute_difference_in_changes_between_members_as_percent_of_their_mean_size": 0.0}, "CCSD(T) against ωB97M-V": {"on_each_member's_sign": {"agree": 3, "disagree": 0}, "on_each_pair's_order": {"agree": 3, "disagree": 0}, "mean_difference": -0.06, "mean_absolute_difference_as_percent_of_the_mean_size": 4.7, "mean_absolute_difference_in_changes_between_members_as_percent_of_their_mean_size": 8.3}}}]}